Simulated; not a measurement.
{"material": "amorphous SiO₂/largely crystalline HfO₂ with an oxide layer of 50% Al and 50% Ga", "family": "dipole layers between amorphous silica and largely crystalline hafnia", "design": {"dopant": "Ga", "codopant": "Al", "share": 50}, "added_cations_1e14_per_cm2": {"Al": 3.63, "Ga": 3.63}, "method": "Learned potentials made this structure. NEP89 quenched the two films, and PET-MAD relaxed them, and then, with every mass set to 25 u, melted the middle of the stack at 5000 K, held it at 3200 K for 4.5 ps, cooled it to 1400 K in 9 ps and then to 100 K, and relaxed it. r²SCAN at 500 eV (PAW, Γ point, dipole correction) then relaxed it for up to 12 steps, towards 0.12 eV/Å. Atoms tagged 0 stayed where the potentials put them, and those tagged 2 moved as one body. The undoped stacks' and crystalline oxides' values were calculated beforehand in the DFT code, with the same PAW files. A threshold shift is the vacuum step of a blank, which is the same stack with a layer of HfO₂, less this stack's.", "check_against_measurements": "This method missed its check: for six elements, differences between mean shifts were 0.32 V off, where 0.25 was allowed and predicting no change gives 0.44. That supports a large change's direction, and not its size. The other quantities are unchecked. Measured with Al alone, in other stacks: +40 mV for each 10¹⁴/cm² (Suarez-Segovia et al., IEEE Electron Device Letters), and +0.12 V for 0.56 nm of its oxide (Zheng et al., IEEE Transactions on Electron Devices, 2022). No measured shift was compared for Ga.", "limits": "There is no silicon channel, gate metal or fixed charge, and the layer was put at the interface by hand. The potentials have no explicit long-range electrostatics. PET-MAD's energies favour large dipoles more than r²SCAN's do, so it probably exaggerates differences between layers. The slab's free faces can set its gap. The melt's height is fixed by an assumed volume for each oxide, which the added thickness mostly repeats.", "note": "This is one small glass. Its step scatters from glass to glass by 0.6 to 1.2 V, depending on the layer, so only the mean of many is a prediction. A state's shares are as the DFT code divides it among the atoms, and another division would give other shares.", "zero_of_the_shifts": "The blank only adds HfO₂ to HfO₂, which should shift nothing, yet its vacuum step lies 0.26 ± 0.05 V from that of the stack with no layer, for an unknown cause. So the zero of these shifts is unsure by about that much, and those from the blank were mostly more negative than the measured ones.", "threshold_shift_of_all_cells_V": {"mean": 0.173, "standard_error": 0.076, "cells": 128, "mean_from_the_stack_with_no_layer": 0.437}, "r2SCAN": {"vacuum_step_hafnia_less_silica_eV": -2.206, "slab_gap_eV": 3.726, "highest_filled_state_shares": {"O": 0.95, "Si": 0.03, "Hf": 0.01, "Al": 0.0, "Ga": 0.0}, "lowest_empty_state_shares": {"O": 0.43, "Si": 0.01, "Hf": 0.52, "Al": 0.01, "Ga": 0.03}, "threshold_shift_V": 1.231, "largest_force_left_eV_per_angstrom": 0.909, "dopants": {"Al": {"effective_coordination_number": 4.73, "oxygen_bond_angstrom": 1.834, "share_of_its_oxygens_on_Si": 0.21, "share_of_its_oxygens_on_Hf": 0.84}, "Ga": {"effective_coordination_number": 4.27, "oxygen_bond_angstrom": 1.889, "share_of_its_oxygens_on_Si": 0.36, "share_of_its_oxygens_on_Hf": 0.71}}, "Si_O_Si_bridges": 41, "oxygens_on_one_Si": 15, "O_O_bonds": 0}, "structure_from_the_learned_potentials": {"cell_angstrom": [10.5, 10.5, 29.0], "elements": "O O O O O O Si O Si Si Si O O O O O Si Si Si O O O O O O Si Si Si O O O Si O O O O Si O O O O Si O O O O Si Si O O Si Si O O Si O O O O O Si Si Si Si O O O Si O O O Si O O Hf O O Hf O Hf O O O Hf O Hf O O O O Hf O Hf Hf Hf Hf O O O O O O Hf O O O Hf O Hf O O O O Hf O O Hf Hf O O O Hf O O Hf O Hf O O O Hf Hf O O O Hf Hf O O O O Hf O O O O O O Al O Al O O O Ga Al Ga O Ga Ga O O Al O", "tags": "10111001101101000101001001100010000101111001000010001111001111100101010121112212222122111221211121121122211112112222121221122112211122122111222111111111111111111111", "positions_angstrom": [[7.952, 2.492, 10.295], [5.072, 6.774, 6.771], [1.308, 8.188, 12.18], [9.407, 1.674, 14.628], [9.484, 6.165, 12.653], [7.881, 7.636, 6.434], [1.552, 8.604, 6.777], [6.404, 8.531, 11.17], [4.169, 5.723, 10.062], [4.148, 9.952, 6.609], [8.744, 9.884, 16.525], [3.688, 4.39, 10.859], [2.979, 3.093, 6.679], [0.474, 0.279, 12.899], [3.766, 5.393, 8.501], [9.77, 1.144, 8.866], [4.413, 2.364, 6.91], [7.201, 9.946, 11.603], [8.202, 1.289, 9.27], [5.718, 6.089, 10.214], [1.189, 4.68, 8.26], [5.832, 3.13, 6.602], [2.919, 10.057, 12.557], [2.469, 7.542, 7.641], [9.342, 5.638, 5.713], [1.909, 6.902, 11.39], [4.218, 0.483, 12.141], [9.357, 4.074, 6.16], [6.7, 7.83, 8.626], [0.802, 9.751, 7.64], [3.419, 7.002, 10.787], [0.252, 5.694, 9.121], [4.373, 0.968, 6.062], [9.897, 6.681, 8.121], [2.63, 5.498, 6.178], [8.254, 6.923, 10.464], [3.447, 0.871, 9.063], [7.344, 9.105, 16.817], [0.916, 10.03, 10.376], [6.345, 2.91, 13.502], [1.047, 6.724, 10.056], [7.42, 2.819, 6.882], [1.883, 1.278, 8.88], [4.938, 8.11, 17.095], [0.444, 3.66, 6.072], [4.423, 2.023, 8.498], [1.805, 4.212, 6.804], [0.62, 0.262, 8.88], [8.046, 0.806, 12.375], [3.784, 10.035, 8.202], [9.432, 7.019, 6.581], [6.34, 7.835, 7.048], [5.743, 0.069, 12.204], [9.831, 4.9, 10.205], [6.734, 7.358, 10.147], [3.942, 4.144, 13.447], [8.34, 2.939, 5.474], [7.462, 1.465, 7.815], [4.066, 1.481, 13.506], [3.815, 0.875, 10.64], [4.838, 2.904, 14.002], [8.784, 5.622, 11.232], [2.848, 4.248, 12.242], [3.541, 6.37, 7.226], [8.438, 3.956, 7.558], [7.672, 10.427, 10.055], [2.795, 9.296, 5.904], [5.735, 9.446, 16.758], [5.598, 9.187, 6.484], [9.383, 9.358, 15.109], [0.24, 7.899, 6.037], [1.38, 9.796, 11.924], [7.725, 3.012, 21.508], [3.477, 5.614, 18.713], [5.085, 6.891, 18.613], [8.775, 4.27, 15.287], [7.724, 10.013, 21.509], [3.886, 1.258, 22.005], [9.06, 0.563, 19.666], [1.221, 6.507, 23.1], [7.768, 1.26, 23.465], [10.253, 6.509, 21.706], [10.252, 3.009, 21.708], [7.237, 3.502, 19.324], [2.516, 4.758, 23.476], [1.221, 3.007, 23.101], [8.363, 9.037, 12.723], [9.925, 9.228, 17.5], [6.628, 1.468, 19.762], [7.768, 4.76, 23.463], [6.476, 3.007, 23.095], [1.059, 8.631, 19.821], [9.138, 4.758, 21.993], [1.931, 6.913, 19.143], [7.41, 5.492, 16.149], [7.352, 10.058, 19.512], [0.075, 1.258, 23.521], [2.163, 8.235, 17.678], [5.103, 10.145, 15.475], [5.329, 1.257, 23.526], [10.385, 2.818, 17.129], [5.458, 5.56, 16.844], [1.222, 10.007, 23.101], [0.074, 4.759, 23.522], [2.475, 6.511, 21.519], [8.992, 8.459, 19.855], [7.933, 2.881, 12.254], [7.699, 3.471, 17.416], [4.193, 4.058, 17.195], [10.251, 10.008, 21.71], [0.84, 6.085, 17.507], [3.755, 0.965, 19.864], [4.999, 10.008, 21.713], [6.475, 6.507, 23.094], [2.516, 1.261, 23.478], [5.328, 8.257, 23.526], [0.632, 7.988, 16.24], [9.138, 1.258, 21.993], [8.366, 6.508, 17.483], [2.473, 3.012, 21.518], [7.726, 6.512, 21.508], [8.093, 6.621, 19.408], [3.708, 8.102, 19.761], [2.516, 8.26, 23.475], [3.888, 8.258, 22.004], [1.026, 0.514, 18.741], [3.131, 0.055, 15.247], [5.328, 4.758, 23.526], [7.768, 8.259, 23.463], [2.299, 3.437, 17.401], [2.668, 9.903, 19.105], [0.694, 2.397, 13.798], [0.074, 8.257, 23.523], [4.999, 3.008, 21.713], [10.204, 6.759, 14.922], [6.475, 10.007, 23.095], [9.139, 8.258, 21.993], [9.75, 3.582, 12.908], [5.164, 3.073, 18.533], [6.388, 5.378, 19.331], [5.0, 6.507, 21.712], [3.886, 4.757, 22.005], [2.473, 10.014, 21.519], [6.538, 8.067, 19.434], [1.915, 9.034, 15.197], [7.385, 6.743, 14.686], [7.562, 4.733, 11.711], [1.712, 1.512, 15.353], [5.098, 1.378, 18.89], [3.074, 0.454, 17.258], [8.847, 2.559, 16.229], [8.416, 0.9, 16.843], [1.935, 2.93, 12.33], [4.674, 2.959, 15.618], [9.208, 0.054, 13.603], [10.271, 9.791, 19.313], [0.8, 4.388, 16.74], [1.918, 5.603, 12.39], [1.453, 1.7, 17.294], [8.712, 7.542, 13.766], [5.66, 10.408, 18.108], [0.884, 4.221, 14.863], [9.96, 5.055, 14.072], [8.849, 4.749, 19.864]]}, "structure_after_r2SCAN": {"cell_angstrom": [10.5, 10.5, 29.0], "elements": "O O O O O O Si O Si Si Si O O O O O Si Si Si O O O O O O Si Si Si O O O Si O O O O Si O O O O Si O O O O Si Si O O Si Si O O Si O O O O O Si Si Si Si O O O Si O O O Si O O Hf O O Hf O Hf O O O Hf O Hf O O O O Hf O Hf Hf Hf Hf O O O O O O Hf O O O Hf O Hf O O O O Hf O O Hf Hf O O O Hf O O Hf O Hf O O O Hf Hf O O O Hf Hf O O O O Hf O O O O O O Al O Al O O O Ga Al Ga O Ga Ga O O Al O", "tags": "10111001101101000101001001100010000101111001000010001111001111100101010121112212222122111221211121121122211112112222121221122112211122122111222111111111111111111111", "positions_angstrom": [[7.993, 2.428, 10.376], [5.072, 6.774, 6.771], [1.306, 8.096, 12.181], [9.279, 1.625, 14.244], [9.557, 6.06, 12.495], [7.881, 7.636, 6.434], [1.552, 8.604, 6.777], [6.383, 8.405, 11.11], [4.185, 5.664, 10.05], [4.148, 9.952, 6.609], [8.739, 9.591, 16.168], [3.737, 4.322, 10.844], [2.979, 3.093, 6.679], [0.51, 0.204, 12.756], [3.766, 5.393, 8.501], [9.77, 1.144, 8.866], [4.413, 2.364, 6.91], [7.198, 9.824, 11.456], [8.202, 1.289, 9.27], [5.744, 5.965, 10.167], [1.189, 4.68, 8.26], [5.832, 3.13, 6.602], [2.955, 9.919, 12.448], [2.469, 7.542, 7.641], [9.342, 5.638, 5.713], [1.938, 6.811, 11.412], [4.243, 0.344, 12.031], [9.357, 4.074, 6.16], [6.7, 7.83, 8.626], [0.802, 9.751, 7.64], [3.444, 6.931, 10.803], [0.252, 5.694, 9.121], [4.373, 0.968, 6.062], [9.897, 6.681, 8.121], [2.63, 5.498, 6.178], [8.225, 6.756, 10.408], [3.447, 0.871, 9.063], [7.367, 8.788, 16.463], [0.954, 9.933, 10.309], [6.427, 2.879, 13.776], [1.052, 6.661, 10.098], [7.42, 2.819, 6.882], [1.883, 1.278, 8.88], [5.011, 7.634, 16.566], [0.444, 3.66, 6.072], [4.423, 2.023, 8.498], [1.805, 4.212, 6.804], [0.62, 0.262, 8.88], [7.934, 0.691, 12.295], [3.784, 10.035, 8.202], [9.432, 7.019, 6.581], [6.34, 7.835, 7.048], [5.737, -0.098, 12.09], [9.82, 4.801, 10.109], [6.733, 7.24, 10.097], [4.049, 4.049, 13.436], [8.34, 2.939, 5.474], [7.462, 1.465, 7.815], [4.111, 1.371, 13.327], [3.811, 0.86, 10.609], [4.84, 2.729, 13.978], [8.768, 5.452, 11.157], [2.937, 4.172, 12.24], [3.541, 6.37, 7.226], [8.438, 3.956, 7.558], [7.659, 10.37, 9.946], [2.795, 9.296, 5.904], [5.735, 9.022, 16.33], [5.598, 9.187, 6.484], [9.405, 9.133, 14.745], [0.24, 7.899, 6.037], [1.419, 9.68, 11.839], [7.65, 2.585, 21.059], [3.402, 5.25, 18.419], [5.032, 6.511, 18.173], [8.744, 4.118, 14.945], [7.649, 9.586, 21.06], [3.811, 0.831, 21.556], [8.987, 0.165, 19.252], [1.146, 6.08, 22.651], [7.693, 0.833, 23.016], [10.178, 6.082, 21.258], [10.177, 2.582, 21.26], [7.085, 3.077, 18.865], [2.44, 4.331, 23.028], [1.146, 2.58, 22.652], [8.469, 8.92, 12.393], [9.915, 8.927, 17.131], [6.518, 1.041, 19.199], [7.693, 4.333, 23.014], [6.4, 2.58, 22.646], [1.012, 8.267, 19.418], [9.063, 4.331, 21.544], [1.848, 6.52, 18.866], [7.139, 5.181, 15.553], [7.256, 9.647, 19.066], [-0.0, 0.831, 23.072], [2.23, 7.811, 17.319], [5.131, 9.806, 15.089], [5.253, 0.83, 23.077], [10.15, 2.571, 16.893], [5.235, 5.098, 16.415], [1.146, 9.58, 22.652], [-0.001, 4.332, 23.074], [2.399, 6.084, 21.07], [8.945, 8.026, 19.408], [8.028, 2.751, 12.37], [7.438, 3.098, 16.932], [3.96, 3.699, 17.016], [10.176, 9.58, 21.261], [0.596, 5.782, 17.452], [3.735, 0.54, 19.508], [4.924, 9.581, 21.264], [6.4, 6.08, 22.645], [2.44, 0.834, 23.029], [5.253, 7.83, 23.077], [0.744, 7.834, 15.932], [9.063, 0.831, 21.544], [7.996, 6.092, 17.012], [2.398, 2.585, 21.069], [7.65, 6.085, 21.059], [8.026, 6.179, 18.938], [3.678, 7.735, 19.376], [2.441, 7.833, 23.026], [3.812, 7.83, 21.555], [0.988, 0.123, 18.342], [3.211, 0.023, 15.078], [5.253, 4.33, 23.077], [7.692, 7.832, 23.014], [2.054, 3.165, 17.321], [2.644, 9.517, 18.758], [0.726, 2.279, 13.638], [-0.001, 7.83, 23.074], [4.924, 2.581, 21.264], [10.298, 6.588, 14.733], [6.4, 9.58, 22.646], [9.064, 7.831, 21.544], [9.92, 3.514, 12.664], [4.994, 2.688, 18.259], [6.269, 4.98, 18.924], [4.924, 6.08, 21.263], [3.811, 4.33, 21.556], [2.398, 9.587, 21.07], [6.478, 7.652, 19.02], [1.953, 9.031, 14.995], [7.364, 6.658, 14.324], [7.584, 4.581, 11.783], [1.573, 1.294, 15.249], [4.914, 0.926, 18.309], [3.295, 0.281, 17.072], [8.694, 2.326, 15.877], [8.402, 0.605, 16.406], [2.057, 2.834, 12.294], [4.329, 2.399, 15.515], [9.229, -0.086, 13.335], [10.205, 9.399, 18.956], [0.579, 4.146, 16.622], [1.985, 5.511, 12.417], [1.218, 1.489, 17.108], [8.768, 7.45, 13.518], [5.578, 9.89, 17.72], [0.887, 4.047, 14.768], [10.048, 4.949, 13.892], [8.741, 4.313, 19.405]]}, "run_times": ["melt and quench of 2 cells with the learned potential PET-MAD, 64 runs (164 atoms): 2,013 to 5,082 s each on 4 vCPUs (AMD EPYC, Intel Xeon).", "r²SCAN relaxation, 128 runs (164 atoms): 107 to 628 s each on 16 vCPUs (AMD EPYC, Intel Xeon).", "HSE06 single point, 4 runs (164 atoms): 346 to 918 s each on 16 vCPUs (AMD EPYC, Intel Xeon)."]}